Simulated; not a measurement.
{"formula": "Sr3InCrO6", "space_group": "R-3c", "property": "electronic permittivity and Born charges", "method": {"name": "HSE06 perturbation theory, with the ions held, on the structure from r²SCAN+U (U = 1 eV on Cr), in its magnetic order", "program": "dft", "known_error": "In our tests of HSE06 on 15 magnetic insulators, beside four in which it gave no value or didn't finish, the electronic permittivity was typically 6% from the measured one, and no crystal's mean error was much over 10%, except in two compounds of Eu, whose values were 20 and 51% too high."}, "notes": ["The indices and the reflectance, at normal incidence, hold well below the gap and above the vibrations, and the polarisability is by Clausius and Mossotti's relation. A single permittivity is a mean over directions, and the single index and the reflectance follow from the mean electronic permittivity. The principal indices are listed lowest first, and the birefringence is their spread.", "Tensors have x along a and y in the plane of a and b, and a Born tensor is that of the atom at its site's listed position, with a row for each direction of the field.", "The structure's stability wasn't tested in HSE06.", "The remaining notes are on the crystal's structure and ground state.", "In our tests on oxides, the gap in r²SCAN with a U missed measured ones by 0.5 eV on average, and was about as often too wide as too narrow.", "r²SCAN+U can choose the wrong magnetic order, or give one to a crystal that really has none."], "structure": {"cell": {"a": 9.693, "c": 11.171}, "sites": [["Sr", "18e", 0.366, 0, 0.25], ["In", "6a", 0, 0, 0.25], ["Cr", "6b", 0, 0, 0], ["O", "36f", 0.0206, 0.1728, 0.3886]], "relaxed_in": "r²SCAN+U (U = 1 eV on Cr)", "starting_structure": "a calculated one from the Materials Cloud three-dimensional crystals database, as copied in the data set Massive Atomic Diversity"}, "values": {"electronic_permittivity": 3.87, "refractive_index": 1.97, "principal_refractive_indices": [1.92, 1.92, 2.058], "birefringence": 0.138, "reflectance_below_the_gap": 0.106, "electronic_polarisability_Å3_per_formula_unit": 17.7, "electronic_permittivity_tensor": [[3.69, 0, 0], [0, 3.69, 0], [0, 0, 4.24]], "born_charges_e": [{"site": "Sr", "mean": 2.55, "tensor": [[2.59, 0, 0], [0, 2.75, 0.29], [0, 0.19, 2.31]]}, {"site": "In", "mean": 3.01, "tensor": [[2.41, 0, 0], [0, 2.41, 0], [0, 0, 4.22]]}, {"site": "Cr", "mean": 2.76, "tensor": [[2.35, 0, 0], [0, 2.35, 0], [0, 0, 3.57]]}, {"site": "O", "mean": -2.24, "tensor": [[-1.88, 0.36, -0.11], [0.32, -2.38, 0.21], [-0.15, 0.27, -2.45]]}]}, "ground_state": {"method": "r²SCAN+U", "program": "dft", "energy_above_hull_meV_per_atom": 0, "magnetic_order": "antiferromagnetic"}, "run_times": {"this_property": ["HSE06 single point (22 atoms, 3×3×3 k-mesh, spin-polarised): 41 s on 16 vCPUs (AMD EPYC).", "HSE06 DFPT permittivity and Born charges with their ground state (22 atoms, 3×3×3 k-mesh, spin-polarised): 8.5 min on 32 vCPUs (AMD EPYC).", "Together these used 4.7 vCPU-hours."]}}